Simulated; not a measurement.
{"material": "amorphous Si₀.₉Ta₀.₁O₁.₇₆N₀.₂ on 4H-SiC", "family": "amorphous insulators on GaN and silicon carbide", "design": {"channel": "4H-SiC", "host": "Si", "guest": "Ta", "share": 0.1, "nitrogen": 0.1}, "what": "one periodic stack of amorphous Si₀.₉Ta₀.₁O₁.₇₆N₀.₂ and 4H-SiC(0001), with two interfaces", "formula": "Ta4C120H24N8O76Si153", "method": "Quenched from the melt with the learned potential PET-MAD, and partly relaxed in r²SCAN with the channel's inner planes held. The barriers use this stack's line-up, HSE06 edges for the channel, and dielectric-dependent PBE0 edges for the vibrating glass. The channel is two mirrored halves, whose backs are capped with hydrogen and face each other across a gap.", "check_against_measurements": {"summary": "Barriers for holes were compared with 18 photoemission values from three groups, mostly of simple oxides on GaN. A change of insulator within one group's values was 0.63 eV off, against 1.03 eV for predicting no change, but among the metal oxides alone it was hardly better than predicting no change. Barriers for electrons failed the same check (1.6 eV off, no better than no change), and oxynitrides, the interface's own dipole and the other properties are unchecked.", "properties": {"barrier for holes": {"bar": "missed, with an error in a change of 0.63 eV, where 0.5 was allowed and predicting no change gives 1.03", "least_change_taken_as_resolved": "0.65 eV"}}, "failed": {"barrier for electrons": "an error in a change of 1.63 eV, against a bar of 0.50 and 1.60 for predicting no change"}}, "known_limit": "Against 12 measured cases on GaN and SiC, ten of this method's conduction edges were within about 0.8 eV, as often high as low. MgO's was about 3 eV too low, and that of an oxide of Al and Ti 1.5 eV too high. So a change in the barrier for electrons between insulators was no better than predicting none.", "caveats": ["By our own rule, a cell is partly crystallised if its cations' strongest Bragg peak is over half a perfect crystal's. Glassy ones have 0.15 to 0.4 of it, and some lie between.", "The hybrid's gaps of these glasses can miss those of real films by about 2 eV either way. Silica's is 9.9 eV against a measured 8.9 (Afanas'ev and Stesmans, 2000), and MgO's barriers on GaN are 2.3 eV for holes and 0.1 for electrons, against a measured 1.2 and 2.8 (Supardan and colleagues, 2019)."], "against_photoemission": "This very pair wasn't compared. In the check's SiO₂ on 4H-SiC, the insulator's conduction edge over the channel's valence edge is 0.13 eV above one group's measured value, and the barrier for holes is 0.88 eV above one group's measured value. Nitrogen moves the valence edge, and this design may miss by another amount.", "quench_ps": 13.8, "partly_crystallised": false, "strongest_bragg_peak_of_the_cations": 0.26, "barriers_ev": {"electrons": 3.109, "holes": 1.776}, "r2scan_gap_at_one_k_point_ev": 1.134, "largest_force_left_ev_angstrom": 0.072, "structure_from_learned_potential": {"lattice_angstrom": [[9.228, 5.328, 0.0], [-9.228, 5.328, 0.0], [0.0, 0.0, 46.319]], "sites_fractional": [["Si", 0.0049, 0.5023, 0.5892], ["Si", 0.1692, 0.8331, 0.5898], ["Si", 0.0019, 0.998, 0.5911], ["Si", 0.1635, 0.3252, 0.5938], ["Si", 0.3333, 0.6666, 0.591], ["Si", 0.3444, 0.1646, 0.5943], ["Si", 0.5051, 0.4958, 0.5913], ["Si", 0.6595, 0.8249, 0.592], ["Si", 0.5024, 0.0011, 0.5917], ["Si", 0.6818, 0.3384, 0.5915], ["Si", 0.8343, 0.6681, 0.5902], ["Si", 0.8361, 0.1627, 0.592], ["C", 0.1707, 0.6677, 0.5761], ["C", 0.3365, 0.9999, 0.5781], ["C", 0.1741, 0.1653, 0.5795], ["C", 0.3337, 0.4958, 0.5805], ["C", 0.5004, 0.8335, 0.5782], ["C", 0.5069, 0.3305, 0.5791], ["C", 0.6661, 0.6649, 0.5774], ["C", 0.8307, 0.9935, 0.5785], ["C", 0.6712, 0.1663, 0.5787], ["C", 0.8392, 0.5047, 0.5768], ["C", 0.002, 0.8331, 0.5779], ["C", 0.0015, 0.3311, 0.5783], ["Si", 0.1677, 0.667, 0.5363], ["Si", 0.3338, 0.0005, 0.5373], ["Si", 0.1688, 0.1668, 0.538], ["Si", 0.3327, 0.4986, 0.5381], ["Si", 0.5002, 0.8337, 0.5372], ["Si", 0.5009, 0.3323, 0.5377], ["Si", 0.6664, 0.6667, 0.5369], ["Si", 0.8322, 0.9984, 0.5375], ["Si", 0.6675, 0.1666, 0.5375], ["Si", 0.8339, 0.5008, 0.5365], ["Si", 0.0002, 0.8335, 0.537], ["Si", 0.0004, 0.3326, 0.5374], ["C", 0.1667, 0.5, 0.5238], ["C", 0.3333, 0.8333, 0.5238], ["C", 0.1667, 1.0, 0.5238], ["C", 0.3333, 0.3333, 0.5238], ["C", 0.5, 0.6667, 0.5238], ["C", 0.5, 0.1667, 0.5238], ["C", 0.6667, 0.5, 0.5238], ["C", 0.8333, 0.8333, 0.5238], ["C", 0.6667, 1.0, 0.5238], ["C", 0.8333, 0.3333, 0.5238], ["C", 0.0, 0.6667, 0.5238], ["C", 0.0, 0.1667, 0.5238], ["Si", 0.1667, 0.5, 0.4829], ["Si", 0.3333, 0.8333, 0.4829], ["Si", 0.1667, 1.0, 0.4829], ["Si", 0.3333, 0.3333, 0.4829], ["Si", 0.5, 0.6667, 0.4829], ["Si", 0.5, 0.1667, 0.4829], ["Si", 0.6667, 0.5, 0.4829], ["Si", 0.8333, 0.8333, 0.4829], ["Si", 0.6667, 1.0, 0.4829], ["Si", 0.8333, 0.3333, 0.4829], ["Si", 0.0, 0.6667, 0.4829], ["Si", 0.0, 0.1667, 0.4829], ["C", 0.1667, 0.6667, 0.4693], ["C", 0.3333, 0.0, 0.4693], ["C", 0.1667, 0.1667, 0.4693], ["C", 0.3333, 0.5, 0.4693], ["C", 0.5, 0.8333, 0.4693], ["C", 0.5, 0.3333, 0.4693], ["C", 0.6667, 0.6667, 0.4693], ["C", 0.8333, 0.0, 0.4693], ["C", 0.6667, 0.1667, 0.4693], ["C", 0.8333, 0.5, 0.4693], ["C", 0.0, 0.8333, 0.4693], ["C", 0.0, 0.3333, 0.4693], ["Si", 0.1667, 0.6667, 0.4286], ["Si", 0.3333, 0.0, 0.4286], ["Si", 0.1667, 0.1667, 0.4286], ["Si", 0.3333, 0.5, 0.4286], ["Si", 0.5, 0.8333, 0.4286], ["Si", 0.5, 0.3333, 0.4286], ["Si", 0.6667, 0.6667, 0.4286], ["Si", 0.8333, 0.0, 0.4286], ["Si", 0.6667, 0.1667, 0.4286], ["Si", 0.8333, 0.5, 0.4286], ["Si", 0.0, 0.8333, 0.4286], ["Si", 0.0, 0.3333, 0.4286], ["C", 1.0, 0.5, 0.4151], ["C", 0.1667, 0.8333, 0.4151], ["C", 0.0, 0.0, 0.4151], ["C", 0.1667, 0.3333, 0.4151], ["C", 0.3333, 0.6667, 0.4151], ["C", 0.3333, 0.1667, 0.4151], ["C", 0.5, 0.5, 0.4151], ["C", 0.6667, 0.8333, 0.4151], ["C", 0.5, 1.0, 0.4151], ["C", 0.6667, 0.3333, 0.4151], ["C", 0.8333, 0.6667, 0.4151], ["C", 0.8333, 0.1667, 0.4151], ["Si", 1.0, 0.5, 0.3742], ["Si", 0.1667, 0.8333, 0.3742], ["Si", 0.0, 0.0, 0.3742], ["Si", 0.1667, 0.3333, 0.3742], ["Si", 0.3333, 0.6667, 0.3742], ["Si", 0.3333, 0.1667, 0.3742], ["Si", 0.5, 0.5, 0.3742], ["Si", 0.6667, 0.8333, 0.3742], ["Si", 0.5, 1.0, 0.3742], ["Si", 0.6667, 0.3333, 0.3742], ["Si", 0.8333, 0.6667, 0.3742], ["Si", 0.8333, 0.1667, 0.3742], ["C", 0.1667, 0.6667, 0.3606], ["C", 0.3333, 0.0, 0.3606], ["C", 0.1667, 0.1667, 0.3606], ["C", 0.3333, 0.5, 0.3606], ["C", 0.5, 0.8333, 0.3606], ["C", 0.5, 0.3333, 0.3606], ["C", 0.6667, 0.6667, 0.3606], ["C", 0.8333, 0.0, 0.3606], ["C", 0.6667, 0.1667, 0.3606], ["C", 0.8333, 0.5, 0.3606], ["C", 0.0, 0.8333, 0.3606], ["C", 0.0, 0.3333, 0.3606], ["H", 0.1667, 0.6667, 0.3375], ["H", 0.3333, 0.0, 0.3375], ["H", 0.1667, 0.1667, 0.3375], ["H", 0.3333, 0.5, 0.3375], ["H", 0.5, 0.8333, 0.3375], ["H", 0.5, 0.3333, 0.3375], ["H", 0.6667, 0.6667, 0.3375], ["H", 0.8333, 0.0, 0.3375], ["H", 0.6667, 0.1667, 0.3375], ["H", 0.8333, 0.5, 0.3375], ["H", 0.0, 0.8333, 0.3375], ["H", 0.0, 0.3333, 0.3375], ["Si", 0.9986, 0.5052, 0.0009], ["Si", 0.1621, 0.8341, 0.0004], ["Si", 0.0055, 0.0049, 0.9988], ["Si", 0.1632, 0.3394, 0.0028], ["Si", 0.3301, 0.6749, 0.0003], ["Si", 0.3344, 0.1847, 0.9976], ["Si", 0.4975, 0.5088, 0.9997], ["Si", 0.6702, 0.8484, 0.9987], ["Si", 0.5005, 0.0077, 0.0069], ["Si", 0.6706, 0.3426, 0.9987], ["Si", 0.8272, 0.6682, 0.9989], ["Si", 0.837, 0.1768, 0.9985], ["C", 0.1658, 0.6721, 0.0146], ["C", 0.3319, 0.0094, 0.011], ["C", 0.1672, 0.1713, 0.014], ["C", 0.3327, 0.5088, 0.0142], ["C", 0.5002, 0.8395, 0.0137], ["C", 0.5025, 0.3419, 0.0125], ["C", 0.6642, 0.6759, 0.0123], ["C", 0.8388, 0.009, 0.0122], ["C", 0.668, 0.173, 0.0133], ["C", 0.8321, 0.5061, 0.0141], ["C", 0.9969, 0.835, 0.0129], ["C", 0.9977, 0.3383, 0.0148], ["Si", 0.1659, 0.6667, 0.0548], ["Si", 0.3326, 0.0022, 0.0544], ["Si", 0.1668, 0.1671, 0.0544], ["Si", 0.3333, 0.5018, 0.0546], ["Si", 0.5004, 0.8336, 0.055], ["Si", 0.5004, 0.3352, 0.0537], ["Si", 0.6663, 0.6683, 0.0538], ["Si", 0.8351, 0.0019, 0.0536], ["Si", 0.6677, 0.1683, 0.0548], ["Si", 0.8329, 0.5014, 0.0543], ["Si", 0.9987, 0.8327, 0.054], ["Si", 0.9993, 0.3337, 0.0548], ["C", 0.1667, 0.5, 0.0678], ["C", 0.3333, 0.8333, 0.0678], ["C", 0.1667, 1.0, 0.0678], ["C", 0.3333, 0.3333, 0.0678], ["C", 0.5, 0.6667, 0.0678], ["C", 0.5, 0.1667, 0.0678], ["C", 0.6667, 0.5, 0.0678], ["C", 0.8333, 0.8333, 0.0678], ["C", 0.6667, 1.0, 0.0678], ["C", 0.8333, 0.3333, 0.0678], ["C", 0.0, 0.6667, 0.0678], ["C", 0.0, 0.1667, 0.0678], ["Si", 0.1667, 0.5, 0.1087], ["Si", 0.3333, 0.8333, 0.1087], ["Si", 0.1667, 1.0, 0.1087], ["Si", 0.3333, 0.3333, 0.1087], ["Si", 0.5, 0.6667, 0.1087], ["Si", 0.5, 0.1667, 0.1087], ["Si", 0.6667, 0.5, 0.1087], ["Si", 0.8333, 0.8333, 0.1087], ["Si", 0.6667, 1.0, 0.1087], ["Si", 0.8333, 0.3333, 0.1087], ["Si", 0.0, 0.6667, 0.1087], ["Si", 0.0, 0.1667, 0.1087], ["C", 0.1667, 0.6667, 0.1223], ["C", 0.3333, 0.0, 0.1223], ["C", 0.1667, 0.1667, 0.1223], ["C", 0.3333, 0.5, 0.1223], ["C", 0.5, 0.8333, 0.1223], ["C", 0.5, 0.3333, 0.1223], ["C", 0.6667, 0.6667, 0.1223], ["C", 0.8333, 0.0, 0.1223], ["C", 0.6667, 0.1667, 0.1223], ["C", 0.8333, 0.5, 0.1223], ["C", 0.0, 0.8333, 0.1223], ["C", 0.0, 0.3333, 0.1223], ["Si", 0.1667, 0.6667, 0.1631], ["Si", 0.3333, 0.0, 0.1631], ["Si", 0.1667, 0.1667, 0.1631], ["Si", 0.3333, 0.5, 0.1631], ["Si", 0.5, 0.8333, 0.1631], ["Si", 0.5, 0.3333, 0.1631], ["Si", 0.6667, 0.6667, 0.1631], ["Si", 0.8333, 0.0, 0.1631], ["Si", 0.6667, 0.1667, 0.1631], ["Si", 0.8333, 0.5, 0.1631], ["Si", 0.0, 0.8333, 0.1631], ["Si", 0.0, 0.3333, 0.1631], ["C", 1.0, 0.5, 0.1766], ["C", 0.1667, 0.8333, 0.1766], ["C", 0.0, 0.0, 0.1766], ["C", 0.1667, 0.3333, 0.1766], ["C", 0.3333, 0.6667, 0.1766], ["C", 0.3333, 0.1667, 0.1766], ["C", 0.5, 0.5, 0.1766], ["C", 0.6667, 0.8333, 0.1766], ["C", 0.5, 1.0, 0.1766], ["C", 0.6667, 0.3333, 0.1766], ["C", 0.8333, 0.6667, 0.1766], ["C", 0.8333, 0.1667, 0.1766], ["Si", 1.0, 0.5, 0.2174], ["Si", 0.1667, 0.8333, 0.2174], ["Si", 0.0, 0.0, 0.2174], ["Si", 0.1667, 0.3333, 0.2174], ["Si", 0.3333, 0.6667, 0.2174], ["Si", 0.3333, 0.1667, 0.2174], ["Si", 0.5, 0.5, 0.2174], ["Si", 0.6667, 0.8333, 0.2174], ["Si", 0.5, 1.0, 0.2174], ["Si", 0.6667, 0.3333, 0.2174], ["Si", 0.8333, 0.6667, 0.2174], ["Si", 0.8333, 0.1667, 0.2174], ["C", 0.1667, 0.6667, 0.2311], ["C", 0.3333, 0.0, 0.2311], ["C", 0.1667, 0.1667, 0.2311], ["C", 0.3333, 0.5, 0.2311], ["C", 0.5, 0.8333, 0.2311], ["C", 0.5, 0.3333, 0.2311], ["C", 0.6667, 0.6667, 0.2311], ["C", 0.8333, 0.0, 0.2311], ["C", 0.6667, 0.1667, 0.2311], ["C", 0.8333, 0.5, 0.2311], ["C", 0.0, 0.8333, 0.2311], ["C", 0.0, 0.3333, 0.2311], ["H", 0.1667, 0.6667, 0.2542], ["H", 0.3333, 0.0, 0.2542], ["H", 0.1667, 0.1667, 0.2542], ["H", 0.3333, 0.5, 0.2542], ["H", 0.5, 0.8333, 0.2542], ["H", 0.5, 0.3333, 0.2542], ["H", 0.6667, 0.6667, 0.2542], ["H", 0.8333, 0.0, 0.2542], ["H", 0.6667, 0.1667, 0.2542], ["H", 0.8333, 0.5, 0.2542], ["H", 0.0, 0.8333, 0.2542], ["H", 0.0, 0.3333, 0.2542], ["O", 0.875, 0.5372, 0.9204], ["O", 0.0268, 0.5291, 0.6239], ["Si", 0.8776, 0.76, 0.8108], ["O", 0.7952, 0.2217, 0.8634], ["N", 0.8384, 0.7171, 0.7743], ["Ta", 0.7358, 0.992, 0.7444], ["Si", 0.5349, 0.427, 0.8685], ["O", 0.9581, 0.825, 0.916], ["O", 0.3775, 0.0024, 0.679], ["O", 0.6499, 0.884, 0.7773], ["Si", 0.0142, 0.9874, 0.9289], ["N", 0.9596, 0.0997, 0.6773], ["O", 0.6329, 0.9744, 0.9124], ["O", 0.2854, 0.4057, 0.9201], ["Si", 0.9869, 0.1411, 0.6425], ["Si", 0.2231, 0.1822, 0.8817], ["Si", 0.2139, 0.0154, 0.8244], ["Si", 0.7511, 0.3625, 0.6603], ["O", 0.836, 0.2009, 0.9643], ["O", 0.3762, 0.1595, 0.6298], ["N", 0.3212, 0.6794, 0.6284], ["O", 0.8856, 0.0233, 0.9235], ["N", 0.0549, 0.8523, 0.8194], ["O", 0.1636, 0.0904, 0.9119], ["O", 0.3031, 0.8109, 0.7176], ["O", 0.1987, 0.5267, 0.8795], ["Si", 0.2639, 0.7843, 0.9456], ["O", 0.1379, 0.2474, 0.7736], ["Ta", 0.785, 0.6488, 0.9227], ["O", 0.3959, 0.3587, 0.6922], ["O", 0.5597, 0.5984, 0.7899], ["O", 0.7768, 0.7905, 0.6753], ["Ta", 0.6748, 0.6157, 0.6539], ["O", 0.6929, 0.0403, 0.822], ["Si", 0.4457, 0.9232, 0.6999], ["O", 0.9945, 0.0062, 0.6261], ["O", 0.1183, 0.7251, 0.8678], ["O", 0.5024, 0.009, 0.6271], ["O", 0.6152, 0.785, 0.6282], ["O", 0.7043, 0.2765, 0.9095], ["O", 0.7259, 0.4943, 0.672], ["Si", 0.6621, 0.5545, 0.7704], ["O", 0.9953, 0.5015, 0.9665], ["Ta", 0.8538, 0.3617, 0.9381], ["Si", 0.3169, 0.3646, 0.9516], ["Si", 0.1826, 0.5792, 0.7912], ["O", 0.3016, 0.927, 0.8305], ["O", 0.0868, 0.9899, 0.7604], ["O", 0.3948, 0.2948, 0.8842], ["O", 0.8676, 0.1742, 0.7604], ["Si", 0.2168, 0.6817, 0.8871], ["O", 0.3381, 0.2406, 0.7448], ["O", 0.4694, 0.4989, 0.9645], ["O", 0.9637, 0.2193, 0.8158], ["Si", 0.061, 0.4991, 0.6879], ["O", 0.3312, 0.7039, 0.9654], ["O", 0.5093, 0.081, 0.8795], ["O", 0.4763, 0.4968, 0.8435], ["Si", 0.9527, 0.8378, 0.7487], ["O", 0.1267, 0.2596, 0.8775], ["O", 0.3903, 0.9345, 0.9315], ["O", 0.354, 0.5003, 0.7258], ["O", 0.1285, 0.6307, 0.8187], ["Si", 0.1547, 0.7082, 0.7347], ["O", 0.8193, 0.6741, 0.6255], ["Si", 0.7157, 0.9111, 0.9305], ["Si", 0.6702, 0.885, 0.8127], ["O", 0.2136, 0.7002, 0.7666], ["O", 0.1318, 0.2896, 0.6289], ["N", 0.6296, 0.3497, 0.8532], ["O", 0.8082, 0.3386, 0.8148], ["O", 0.4911, 0.8469, 0.6742], ["O", 0.1975, 0.0871, 0.8534], ["O", 0.8992, 0.3863, 0.6754], ["Si", 0.6597, 0.2366, 0.8763], ["O", 0.6907, 0.3455, 0.9644], ["O", 0.0291, 0.9988, 0.9641], ["O", 0.467, 0.6029, 0.6689], ["O", 0.8192, 0.6062, 0.8284], ["O", 0.8013, 0.6595, 0.9642], ["O", 0.0392, 0.7675, 0.7319], ["Si", 0.4804, 0.9516, 0.9014], ["O", 0.179, 0.447, 0.6807], ["O", 0.1667, 0.8283, 0.9654], ["O", 0.8517, 0.1541, 0.6271], ["N", 0.8566, 0.9072, 0.7276], ["Si", 0.336, 0.4734, 0.6911], ["O", 0.6769, 0.7528, 0.9208], ["Si", 0.214, 0.1524, 0.7684], ["O", 0.6084, 0.2132, 0.6678], ["Si", 0.0048, 0.2678, 0.7822], ["O", 0.125, 0.6558, 0.6715], ["O", 0.1699, 0.6776, 0.9203], ["O", 0.7316, 0.3617, 0.6253], ["Si", 0.1479, 0.3857, 0.8997], ["O", 0.6694, 0.8859, 0.9648], ["Si", 0.4606, 0.0986, 0.6509], ["Si", 0.1468, 0.7724, 0.8342], ["O", 0.2799, 0.1322, 0.7986], ["O", 0.3305, 0.222, 0.9628], ["O", 0.004, 0.3519, 0.917], ["Si", 0.4624, 0.5909, 0.817], ["O", 0.5299, 0.4959, 0.6261], ["O", 0.0516, 0.4338, 0.7779], ["O", 0.1718, 0.3432, 0.968], ["O", 0.1664, 0.8192, 0.6252], ["Si", 0.4383, 0.3981, 0.7283], ["Si", 0.1617, 0.6749, 0.6381], ["Si", 0.8732, 0.9422, 0.6918], ["O", 0.5256, 0.7582, 0.8275], ["Si", 0.7267, 0.4297, 0.8219], ["O", 0.6424, 0.5355, 0.8931], ["Si", 0.4701, 0.7379, 0.6494], ["Si", 0.8171, 0.2052, 0.8295], ["N", 0.608, 0.499, 0.7374], ["O", 0.3864, 0.8018, 0.8839], ["O", 0.8041, 0.8578, 0.8203], ["O", 0.068, 0.5439, 0.7211], ["O", 0.3033, 0.5423, 0.8035], ["O", 0.6529, 0.4242, 0.7912], ["N", 0.5974, 0.9942, 0.7209]]}, "structure_after_r2scan": {"lattice_angstrom": [[9.228, 5.328, 0.0], [-9.228, 5.328, 0.0], [0.0, 0.0, 46.319]], "sites_fractional": [["Si", 0.0027, 0.4991, 0.5892], ["Si", 0.1667, 0.8298, 0.5901], ["Si", 0.9996, 0.9955, 0.5912], ["Si", 0.1611, 0.3221, 0.5939], ["Si", 0.3312, 0.6636, 0.591], ["Si", 0.3417, 0.1612, 0.5944], ["Si", 0.5034, 0.4931, 0.5913], ["Si", 0.6574, 0.8224, 0.5921], ["Si", 0.5003, 0.9985, 0.5918], ["Si", 0.679, 0.3352, 0.5916], ["Si", 0.8324, 0.6652, 0.5901], ["Si", 0.8341, 0.1605, 0.5922], ["C", 0.1685, 0.6649, 0.5761], ["C", 0.334, 0.9967, 0.5782], ["C", 0.1721, 0.1628, 0.5795], ["C", 0.3321, 0.4932, 0.5804], ["C", 0.4987, 0.8312, 0.5782], ["C", 0.5045, 0.3277, 0.5791], ["C", 0.6647, 0.6629, 0.5773], ["C", 0.8287, 0.9914, 0.5786], ["C", 0.6691, 0.1638, 0.5787], ["C", 0.837, 0.5017, 0.5768], ["C", 0.0003, 0.831, 0.578], ["C", 0.9997, 0.3288, 0.5782], ["Si", 0.1674, 0.6667, 0.5364], ["Si", 0.3334, 0.9999, 0.5374], ["Si", 0.1686, 0.1664, 0.5381], ["Si", 0.3324, 0.498, 0.5381], ["Si", 0.5, 0.8334, 0.5373], ["Si", 0.5005, 0.3318, 0.5378], ["Si", 0.6663, 0.6664, 0.537], ["Si", 0.8316, 0.9979, 0.5376], ["Si", 0.6673, 0.1662, 0.5376], ["Si", 0.8337, 0.5004, 0.5367], ["Si", 0.0, 0.8332, 0.5371], ["Si", 0.0, 0.3322, 0.5375], ["C", 0.1667, 0.5, 0.5238], ["C", 0.3333, 0.8333, 0.5238], ["C", 0.1667, 1.0, 0.5238], ["C", 0.3333, 0.3333, 0.5238], ["C", 0.5, 0.6667, 0.5238], ["C", 0.5, 0.1667, 0.5238], ["C", 0.6667, 0.5, 0.5238], ["C", 0.8333, 0.8333, 0.5238], ["C", 0.6667, 1.0, 0.5238], ["C", 0.8333, 0.3333, 0.5238], ["C", 0.0, 0.6667, 0.5238], ["C", 0.0, 0.1667, 0.5238], ["Si", 0.1667, 0.5, 0.4829], ["Si", 0.3333, 0.8333, 0.4829], ["Si", 0.1667, 1.0, 0.4829], ["Si", 0.3333, 0.3333, 0.4829], ["Si", 0.5, 0.6667, 0.4829], ["Si", 0.5, 0.1667, 0.4829], ["Si", 0.6667, 0.5, 0.4829], ["Si", 0.8333, 0.8333, 0.4829], ["Si", 0.6667, 1.0, 0.4829], ["Si", 0.8333, 0.3333, 0.4829], ["Si", 0.0, 0.6667, 0.4829], ["Si", 0.0, 0.1667, 0.4829], ["C", 0.1667, 0.6667, 0.4693], ["C", 0.3333, 0.0, 0.4693], ["C", 0.1667, 0.1667, 0.4693], ["C", 0.3333, 0.5, 0.4693], ["C", 0.5, 0.8333, 0.4693], ["C", 0.5, 0.3333, 0.4693], ["C", 0.6667, 0.6667, 0.4693], ["C", 0.8333, 0.0, 0.4693], ["C", 0.6667, 0.1667, 0.4693], ["C", 0.8333, 0.5, 0.4693], ["C", 0.0, 0.8333, 0.4693], ["C", 0.0, 0.3333, 0.4693], ["Si", 0.1667, 0.6667, 0.4286], ["Si", 0.3333, 0.0, 0.4286], ["Si", 0.1667, 0.1667, 0.4286], ["Si", 0.3333, 0.5, 0.4286], ["Si", 0.5, 0.8333, 0.4286], ["Si", 0.5, 0.3333, 0.4286], ["Si", 0.6667, 0.6667, 0.4286], ["Si", 0.8333, 0.0, 0.4286], ["Si", 0.6667, 0.1667, 0.4286], ["Si", 0.8333, 0.5, 0.4286], ["Si", 0.0, 0.8333, 0.4286], ["Si", 0.0, 0.3333, 0.4286], ["C", 1.0, 0.5, 0.4151], ["C", 0.1667, 0.8333, 0.4151], ["C", 0.0, 0.0, 0.4151], ["C", 0.1667, 0.3333, 0.4151], ["C", 0.3333, 0.6667, 0.4151], ["C", 0.3333, 0.1667, 0.4151], ["C", 0.5, 0.5, 0.4151], ["C", 0.6667, 0.8333, 0.4151], ["C", 0.5, 1.0, 0.4151], ["C", 0.6667, 0.3333, 0.4151], ["C", 0.8333, 0.6667, 0.4151], ["C", 0.8333, 0.1667, 0.4151], ["Si", 1.0, 0.5, 0.3742], ["Si", 0.1667, 0.8333, 0.3742], ["Si", 0.0, 0.0, 0.3742], ["Si", 0.1667, 0.3333, 0.3742], ["Si", 0.3333, 0.6667, 0.3742], ["Si", 0.3333, 0.1667, 0.3742], ["Si", 0.5, 0.5, 0.3742], ["Si", 0.6667, 0.8333, 0.3742], ["Si", 0.5, 1.0, 0.3742], ["Si", 0.6667, 0.3333, 0.3742], ["Si", 0.8333, 0.6667, 0.3742], ["Si", 0.8333, 0.1667, 0.3742], ["C", 0.1667, 0.6667, 0.3606], ["C", 0.3333, 0.0, 0.3606], ["C", 0.1667, 0.1667, 0.3606], ["C", 0.3333, 0.5, 0.3606], ["C", 0.5, 0.8333, 0.3606], ["C", 0.5, 0.3333, 0.3606], ["C", 0.6667, 0.6667, 0.3606], ["C", 0.8333, 0.0, 0.3606], ["C", 0.6667, 0.1667, 0.3606], ["C", 0.8333, 0.5, 0.3606], ["C", 0.0, 0.8333, 0.3606], ["C", 0.0, 0.3333, 0.3606], ["H", 0.1667, 0.6667, 0.3375], ["H", 0.3333, 0.0, 0.3375], ["H", 0.1667, 0.1667, 0.3375], ["H", 0.3333, 0.5, 0.3375], ["H", 0.5, 0.8333, 0.3375], ["H", 0.5, 0.3333, 0.3375], ["H", 0.6667, 0.6667, 0.3375], ["H", 0.8333, 0.0, 0.3375], ["H", 0.6667, 0.1667, 0.3375], ["H", 0.8333, 0.5, 0.3375], ["H", 0.0, 0.8333, 0.3375], ["H", 0.0, 0.3333, 0.3375], ["Si", 0.9972, 0.5015, 0.0007], ["Si", 0.1609, 0.8307, 0.0002], ["Si", 0.0043, 0.0017, 0.9986], ["Si", 0.1623, 0.3366, 0.0026], ["Si", 0.329, 0.6718, 0.0005], ["Si", 0.3329, 0.1807, 0.9977], ["Si", 0.4961, 0.5052, 0.9996], ["Si", 0.669, 0.8443, 0.9988], ["Si", 0.5, 0.0048, 0.0065], ["Si", 0.6692, 0.3391, 0.9987], ["Si", 0.8263, 0.6651, 0.9989], ["Si", 0.8354, 0.1725, 0.9989], ["C", 0.1643, 0.6688, 0.0146], ["C", 0.3309, 0.0064, 0.0109], ["C", 0.1658, 0.1685, 0.014], ["C", 0.3319, 0.5062, 0.0142], ["C", 0.4996, 0.837, 0.0139], ["C", 0.5016, 0.339, 0.0126], ["C", 0.6631, 0.6726, 0.0123], ["C", 0.8376, 0.0054, 0.0122], ["C", 0.6667, 0.1701, 0.0135], ["C", 0.8314, 0.5036, 0.014], ["C", 0.9962, 0.8325, 0.0128], ["C", 0.9971, 0.3355, 0.0147], ["Si", 0.1654, 0.666, 0.0546], ["Si", 0.3327, 0.0017, 0.0543], ["Si", 0.1664, 0.1666, 0.0542], ["Si", 0.3331, 0.5014, 0.0545], ["Si", 0.5003, 0.8333, 0.0549], ["Si", 0.5004, 0.3347, 0.0536], ["Si", 0.666, 0.6676, 0.0536], ["Si", 0.8352, 0.0013, 0.0535], ["Si", 0.6674, 0.1677, 0.0547], ["Si", 0.8328, 0.501, 0.0541], ["Si", 0.9985, 0.8321, 0.0538], ["Si", 0.9993, 0.3332, 0.0546], ["C", 0.1667, 0.5, 0.0678], ["C", 0.3333, 0.8333, 0.0678], ["C", 0.1667, 1.0, 0.0678], ["C", 0.3333, 0.3333, 0.0678], ["C", 0.5, 0.6667, 0.0678], ["C", 0.5, 0.1667, 0.0678], ["C", 0.6667, 0.5, 0.0678], ["C", 0.8333, 0.8333, 0.0678], ["C", 0.6667, 1.0, 0.0678], ["C", 0.8333, 0.3333, 0.0678], ["C", 0.0, 0.6667, 0.0678], ["C", 0.0, 0.1667, 0.0678], ["Si", 0.1667, 0.5, 0.1087], ["Si", 0.3333, 0.8333, 0.1087], ["Si", 0.1667, 1.0, 0.1087], ["Si", 0.3333, 0.3333, 0.1087], ["Si", 0.5, 0.6667, 0.1087], ["Si", 0.5, 0.1667, 0.1087], ["Si", 0.6667, 0.5, 0.1087], ["Si", 0.8333, 0.8333, 0.1087], ["Si", 0.6667, 1.0, 0.1087], ["Si", 0.8333, 0.3333, 0.1087], ["Si", 0.0, 0.6667, 0.1087], ["Si", 0.0, 0.1667, 0.1087], ["C", 0.1667, 0.6667, 0.1223], ["C", 0.3333, 0.0, 0.1223], ["C", 0.1667, 0.1667, 0.1223], ["C", 0.3333, 0.5, 0.1223], ["C", 0.5, 0.8333, 0.1223], ["C", 0.5, 0.3333, 0.1223], ["C", 0.6667, 0.6667, 0.1223], ["C", 0.8333, 0.0, 0.1223], ["C", 0.6667, 0.1667, 0.1223], ["C", 0.8333, 0.5, 0.1223], ["C", 0.0, 0.8333, 0.1223], ["C", 0.0, 0.3333, 0.1223], ["Si", 0.1667, 0.6667, 0.1631], ["Si", 0.3333, 0.0, 0.1631], ["Si", 0.1667, 0.1667, 0.1631], ["Si", 0.3333, 0.5, 0.1631], ["Si", 0.5, 0.8333, 0.1631], ["Si", 0.5, 0.3333, 0.1631], ["Si", 0.6667, 0.6667, 0.1631], ["Si", 0.8333, 0.0, 0.1631], ["Si", 0.6667, 0.1667, 0.1631], ["Si", 0.8333, 0.5, 0.1631], ["Si", 0.0, 0.8333, 0.1631], ["Si", 0.0, 0.3333, 0.1631], ["C", 1.0, 0.5, 0.1766], ["C", 0.1667, 0.8333, 0.1766], ["C", 0.0, 0.0, 0.1766], ["C", 0.1667, 0.3333, 0.1766], ["C", 0.3333, 0.6667, 0.1766], ["C", 0.3333, 0.1667, 0.1766], ["C", 0.5, 0.5, 0.1766], ["C", 0.6667, 0.8333, 0.1766], ["C", 0.5, 1.0, 0.1766], ["C", 0.6667, 0.3333, 0.1766], ["C", 0.8333, 0.6667, 0.1766], ["C", 0.8333, 0.1667, 0.1766], ["Si", 1.0, 0.5, 0.2174], ["Si", 0.1667, 0.8333, 0.2174], ["Si", 0.0, 0.0, 0.2174], ["Si", 0.1667, 0.3333, 0.2174], ["Si", 0.3333, 0.6667, 0.2174], ["Si", 0.3333, 0.1667, 0.2174], ["Si", 0.5, 0.5, 0.2174], ["Si", 0.6667, 0.8333, 0.2174], ["Si", 0.5, 1.0, 0.2174], ["Si", 0.6667, 0.3333, 0.2174], ["Si", 0.8333, 0.6667, 0.2174], ["Si", 0.8333, 0.1667, 0.2174], ["C", 0.1667, 0.6667, 0.2311], ["C", 0.3333, 0.0, 0.2311], ["C", 0.1667, 0.1667, 0.2311], ["C", 0.3333, 0.5, 0.2311], ["C", 0.5, 0.8333, 0.2311], ["C", 0.5, 0.3333, 0.2311], ["C", 0.6667, 0.6667, 0.2311], ["C", 0.8333, 0.0, 0.2311], ["C", 0.6667, 0.1667, 0.2311], ["C", 0.8333, 0.5, 0.2311], ["C", 0.0, 0.8333, 0.2311], ["C", 0.0, 0.3333, 0.2311], ["H", 0.1667, 0.6667, 0.2542], ["H", 0.3333, 0.0, 0.2542], ["H", 0.1667, 0.1667, 0.2542], ["H", 0.3333, 0.5, 0.2542], ["H", 0.5, 0.8333, 0.2542], ["H", 0.5, 0.3333, 0.2542], ["H", 0.6667, 0.6667, 0.2542], ["H", 0.8333, 0.0, 0.2542], ["H", 0.6667, 0.1667, 0.2542], ["H", 0.8333, 0.5, 0.2542], ["H", 0.0, 0.8333, 0.2542], ["H", 0.0, 0.3333, 0.2542], ["O", 0.8721, 0.5259, 0.9205], ["O", 0.0244, 0.524, 0.6239], ["Si", 0.87, 0.7413, 0.8102], ["O", 0.7885, 0.2026, 0.8632], ["N", 0.8301, 0.6996, 0.7737], ["Ta", 0.7268, 0.9724, 0.7449], ["Si", 0.53, 0.4106, 0.8684], ["O", 0.9541, 0.8126, 0.9165], ["O", 0.3747, 0.9934, 0.679], ["O", 0.6371, 0.8608, 0.7772], ["Si", 0.0098, 0.9757, 0.9288], ["N", 0.9588, 0.0949, 0.6775], ["O", 0.6267, 0.9592, 0.9122], ["O", 0.2819, 0.3935, 0.9197], ["Si", 0.9843, 0.137, 0.6426], ["Si", 0.2178, 0.167, 0.8812], ["Si", 0.2062, 0.997, 0.8241], ["Si", 0.7474, 0.3558, 0.6603], ["O", 0.8325, 0.1912, 0.9645], ["O", 0.3722, 0.1534, 0.6299], ["N", 0.3179, 0.6739, 0.6283], ["O", 0.8803, 0.0101, 0.9232], ["N", 0.047, 0.8334, 0.8193], ["O", 0.1586, 0.0769, 0.9116], ["O", 0.2987, 0.8006, 0.7179], ["O", 0.1952, 0.5138, 0.8794], ["Si", 0.2602, 0.7755, 0.9454], ["O", 0.1297, 0.2281, 0.7737], ["Ta", 0.7804, 0.6362, 0.9226], ["O", 0.3896, 0.3451, 0.6916], ["O", 0.5516, 0.5776, 0.7898], ["O", 0.7746, 0.7869, 0.6746], ["Ta", 0.6737, 0.6108, 0.6539], ["O", 0.685, 0.0198, 0.8219], ["Si", 0.4413, 0.9123, 0.7001], ["O", 0.992, 0.0026, 0.6261], ["O", 0.1119, 0.709, 0.8677], ["O", 0.5004, 0.005, 0.6271], ["O", 0.611, 0.779, 0.6281], ["O", 0.7025, 0.2633, 0.9094], ["O", 0.7246, 0.4893, 0.672], ["Si", 0.6544, 0.5357, 0.7699], ["O", 0.9926, 0.493, 0.9664], ["Ta", 0.8504, 0.3507, 0.9381], ["Si", 0.315, 0.3575, 0.9515], ["Si", 0.1752, 0.561, 0.7911], ["O", 0.2939, 0.9085, 0.8302], ["O", 0.0803, 0.9708, 0.7606], ["O", 0.3895, 0.2783, 0.8841], ["O", 0.8585, 0.1526, 0.7613], ["Si", 0.2121, 0.6683, 0.8871], ["O", 0.3289, 0.223, 0.7443], ["O", 0.4667, 0.493, 0.9644], ["O", 0.9568, 0.2014, 0.8161], ["Si", 0.0589, 0.4894, 0.6875], ["O", 0.33, 0.6994, 0.9657], ["O", 0.5043, 0.0684, 0.8796], ["O", 0.4695, 0.4777, 0.8434], ["Si", 0.9454, 0.8209, 0.7484], ["O", 0.1221, 0.2456, 0.8774], ["O", 0.3857, 0.9252, 0.931], ["O", 0.3479, 0.4854, 0.7256], ["O", 0.1203, 0.6114, 0.8187], ["Si", 0.1499, 0.6947, 0.7347], ["O", 0.8183, 0.6697, 0.6255], ["Si", 0.7107, 0.8975, 0.9304], ["Si", 0.6614, 0.8643, 0.8125], ["O", 0.2063, 0.6833, 0.7667], ["O", 0.1289, 0.2853, 0.6288], ["N", 0.6252, 0.3342, 0.8531], ["O", 0.7978, 0.3164, 0.8143], ["O", 0.4846, 0.8358, 0.6743], ["O", 0.1907, 0.0697, 0.8532], ["O", 0.8963, 0.3786, 0.6748], ["Si", 0.6559, 0.2219, 0.8761], ["O", 0.6877, 0.3377, 0.9644], ["O", 0.0279, 0.9935, 0.964], ["O", 0.4628, 0.5931, 0.6689], ["O", 0.8118, 0.5871, 0.8276], ["O", 0.8003, 0.6531, 0.9642], ["O", 0.033, 0.7515, 0.7316], ["Si", 0.4752, 0.9385, 0.9011], ["O", 0.1766, 0.4375, 0.6801], ["O", 0.1639, 0.8207, 0.9652], ["O", 0.8495, 0.1508, 0.6273], ["N", 0.8531, 0.894, 0.7273], ["Si", 0.3324, 0.4617, 0.6909], ["O", 0.6712, 0.7384, 0.921], ["Si", 0.2065, 0.134, 0.7683], ["O", 0.604, 0.2077, 0.668], ["Si", 0.9973, 0.2491, 0.7824], ["O", 0.1231, 0.6475, 0.6717], ["O", 0.1672, 0.6658, 0.9205], ["O", 0.7282, 0.356, 0.6254], ["Si", 0.1439, 0.3723, 0.8994], ["O", 0.6667, 0.8772, 0.9648], ["Si", 0.4565, 0.0919, 0.6511], ["Si", 0.1392, 0.7539, 0.8339], ["O", 0.2733, 0.1144, 0.7984], ["O", 0.3287, 0.2161, 0.9629], ["O", 0.0012, 0.3405, 0.9171], ["Si", 0.4547, 0.571, 0.8168], ["O", 0.5291, 0.4917, 0.6261], ["O", 0.0444, 0.4153, 0.7778], ["O", 0.172, 0.3399, 0.9679], ["O", 0.1622, 0.8128, 0.6255], ["Si", 0.43, 0.3809, 0.7281], ["Si", 0.1591, 0.6689, 0.6382], ["Si", 0.872, 0.9367, 0.6919], ["O", 0.5185, 0.7376, 0.8278], ["Si", 0.7193, 0.4105, 0.8213], ["O", 0.6366, 0.5199, 0.893], ["Si", 0.4655, 0.7283, 0.6494], ["Si", 0.8084, 0.1849, 0.8293], ["N", 0.6001, 0.4812, 0.7368], ["O", 0.3814, 0.7885, 0.8838], ["O", 0.7965, 0.839, 0.8197], ["O", 0.0656, 0.5311, 0.7208], ["O", 0.2958, 0.5241, 0.8034], ["O", 0.6457, 0.4049, 0.7906], ["N", 0.5953, 0.9818, 0.7205]]}, "definitions": "The barrier for holes is the channel's valence edge less the insulator's, and that for electrons is the insulator's conduction edge less the channel's. By our own rule, the glass's valence edge passes over one filled level for every 20 anions, which in oxides usually puts it 0.2 to 0.7 eV under the highest, and with nitrogen can put it further. Its conduction edge passes over up to as many empty levels that are spread over fewer than ten atoms.", "run_times": ["r²SCAN and HSE06 on the channel's crystal (8 atoms): 8 s on 16 vCPUs (Intel Xeon).", "melt, quench and vibrations of the glass with PET-MAD, 6 runs (115 atoms): 2,370 to 4,252 s each on 4 vCPUs (AMD EPYC).", "r²SCAN relaxation of the glass in the DFT code, 6 runs (115 atoms): 132 to 365 s each on 16 vCPUs (AMD EPYC, Intel Xeon).", "levels of the glass in the DFT code, once with HSE06 and twice with dielectric-dependent PBE0, 6 runs (115 atoms): 312 to 806 s each on 16 vCPUs (AMD EPYC, Intel Xeon).", "melt and quench of the insulator on the channel with PET-MAD, 10 runs (289 atoms): 1,207 to 1,641 s each on 16 vCPUs (AMD EPYC, Intel Xeon).", "r²SCAN relaxation of the stack in the DFT code, 10 runs (385 atoms): 187 to 499 s each on 16 vCPUs (AMD EPYC, Intel Xeon)."]}